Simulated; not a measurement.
{"material": "Ir(001) on Al-ended Ti₂AlN(0001) (211 MAX structure)", "family": "metal films on ceramics with which they would react", "design": {"metal": "Ir(001)", "substrate": "Ti2AlN(0001):Al"}, "interface": "Ir(001) on Al-ended Ti₂AlN(0001) (211 MAX structure)", "metal_structure": "fcc", "model": "A clean film on a clean face, at 0 K. It is strained to a common cell with at least six of its atoms to a layer, and never to a smaller one or a multiple of that, even where the two lattices match, so it usually meets the face at many different sites. The work of adhesion is the work to part them, or twice the metal's surface energy if that is less. The contact angle follows from it by the Young–Dupré equation.", "method": "r²SCAN+rVV10 with PAW at 450 eV, in the DFT code. The learned potential PET-MAD searched for the face's reconstruction and the film's placing, and DFT relaxed the lowest that it found, with the ceramic's lower half held and the film's outer layers rigid. There is no dipole correction. Each material's crystal and surface energy, and an insulator's band edges, were calculated once beforehand, and aren't among this design's timed runs.", "check_against_measurements": {"summary": "This method failed its check. On 45 pairs that would react, changes in the work of adhesion were 1.3 J/m² from those of liquid drops, mostly read at second hand, where 0.45 was allowed and predicting none gives 0.94. Under half of the large changes had the right sign. The drops' works were divided by 0.78, for temperature. A real drop lies on the products of its reaction, while this film lies on the unreacted crystal. The angle was not scored, and the height and any barrier are unchecked.", "properties": {}}, "known_limit": "The work to part is the strained film's, while the metal's surface energy is the unstrained one. The contact angle, the cap on the work of adhesion and any interface energy therefore mix the two, and may be biased where the strain changes the film's area by over 5%, as it does in this cell. The size of that bias wasn't calculated.", "warnings": ["This face's ending names its highest atoms, or an ionic crystal's highest cation, which needn't make up its whole outer plane."], "work_of_adhesion_J_per_m2": 5.75, "work_to_part_J_per_m2": 5.75, "work_to_part_before_sides_relax_J_per_m2": 5.93, "work_to_part_by_PET_MAD_J_per_m2": 4.92, "given_back_as_sides_relax_J_per_m2": {"film": 0.06, "ceramic": 0.12}, "contact_angle_degrees": 52, "metal_surface_energy_J_per_m2": 3.55, "ceramic_surface_energy_mean_of_both_faces_J_per_m2": 2.55, "first_layer_above_highest_ceramic_atom_angstrom": 1.89, "first_layer_to_nearest_ceramic_atom": {"Ir–Al": {"least_angstrom": 2.47, "mean_angstrom": 2.49, "film_atoms": 10, "film_atoms_near_the_least": 10, "near_means_within_angstrom": 0.35}, "Ir–Ti": {"least_angstrom": 4.24, "mean_angstrom": 4.36, "film_atoms": 10, "film_atoms_near_the_least": 10, "near_means_within_angstrom": 0.35}, "Ir–N": {"least_angstrom": 5.49, "mean_angstrom": 5.53, "film_atoms": 10, "film_atoms_near_the_least": 10, "near_means_within_angstrom": 0.35}}, "in_the_top_angstrom_of_a_cell_of_the_bare_face": "1 Al", "area_angstrom2": 68.8, "film_principal_strains": [-0.0138, -0.051], "angle_as_laid_between_film_shortest_in_plane_bond_and_face_shortest_repeat_degrees": 0.0, "k_mesh": [5, 2, 1], "crystals": ["Ti₂AlN is indexed in P63/mmc, with a = 2.971 Å, c = 13.601 Å, as DFT relaxed it. It started from the Materials Project's entry mp-4978, which PET-MAD relaxed first."], "structure_relaxed_by_PET_MAD": {"cell_angstrom": [[4.456, 2.573, 0.0], [-8.913, 10.292, 0.0], [0.0, 0.0, 30.247]], "elements": ["Al", "Al", "Al", "Al", "Al", "Al", "Al", "Al", "Al", "Ti", "Ti", "Ti", "Ti", "Ti", "Ti", "Ti", "Ti", "Ti", "N", "N", "N", "N", "N", "N", "N", "N", "N", "Ti", "Ti", "Ti", "Ti", "Ti", "Ti", "Ti", "Ti", "Ti", "Al", "Al", "Al", "Al", "Al", "Al", "Al", "Al", "Al", "Ti", "Ti", "Ti", "Ti", "Ti", "Ti", "Ti", "Ti", "Ti", "N", "N", "N", "N", "N", "N", "N", "N", "N", "Ti", "Ti", "Ti", "Ti", "Ti", "Ti", "Ti", "Ti", "Ti", "Ir", "Ir", "Ir", "Ir", "Ir", "Ir", "Ir", "Ir", "Ir", "Ir", "Ir", "Ir", "Ir", "Ir", "Ir", "Ir", "Ir", "Ir", "Ir", "Ir", "Ir", "Ir", "Ir", "Ir", "Ir", "Ir", "Ir", "Ir", "Ir", "Ir", "Ir", "Ir", "Ir", "Ir", "Ir", "Ir", "Ir", "Ir", "Ir", "Ir"], "positions_angstrom": [[-5.918, 8.69, 17.025], [-4.508, 6.238, 17.011], [-2.863, 8.512, 16.815], [-3.053, 3.702, 16.946], [-1.297, 5.802, 16.945], [2.971, 3.551, 16.812], [0.169, 3.276, 17.01], [-4.409, 11.179, 16.777], [1.59, 0.83, 17.024], [-4.454, 9.426, 14.576], [-2.97, 6.839, 14.59], [-5.943, 6.869, 14.59], [-1.487, 4.267, 14.599], [-0.018, 6.87, 14.598], [0.007, 1.71, 14.59], [1.467, 4.3, 14.59], [-7.418, 9.439, 14.586], [2.966, 1.722, 14.576], [-5.936, 10.295, 13.426], [-4.45, 7.714, 13.43], [-2.973, 10.293, 13.427], [-2.972, 5.135, 13.436], [-1.495, 7.721, 13.433], [-1.488, 2.565, 13.433], [-0.011, 5.15, 13.436], [0.0, -0.001, 13.427], [1.484, 2.581, 13.43], [-5.941, 8.574, 12.269], [-4.459, 5.998, 12.273], [-2.971, 8.573, 12.268], [-2.976, 3.428, 12.274], [-1.489, 5.999, 12.274], [2.969, 3.431, 12.268], [-0.004, 3.429, 12.273], [-4.455, 11.149, 12.266], [1.485, 0.858, 12.269], [-4.456, 9.434, 10.035], [-2.971, 6.861, 10.035], [-5.942, 6.861, 10.035], [-1.485, 4.288, 10.035], [0.0, 6.861, 10.035], [0.0, 1.715, 10.035], [1.486, 4.288, 10.035], [-7.427, 9.434, 10.035], [2.971, 1.715, 10.035], [-5.944, 8.578, 7.791], [-4.458, 6.005, 7.791], [-2.973, 8.578, 7.791], [1.484, 6.005, 7.791], [-1.487, 6.005, 7.791], [2.969, 3.432, 7.791], [-0.002, 3.432, 7.791], [-4.458, 11.151, 7.791], [1.484, 0.859, 7.791], [-5.944, 10.294, 6.629], [-4.459, 7.721, 6.629], [-2.973, 10.294, 6.629], [-2.973, 5.148, 6.629], [-1.488, 7.721, 6.629], [-1.488, 2.575, 6.629], [-0.002, 5.148, 6.629], [4.454, 2.575, 6.629], [1.483, 2.575, 6.629], [-4.458, 9.436, 5.5], [-2.973, 6.863, 5.5], [-1.487, 9.436, 5.5], [-1.487, 4.29, 5.5], [-0.002, 6.863, 5.5], [-0.002, 1.717, 5.5], [1.484, 4.29, 5.5], [-7.429, 9.436, 5.5], [2.969, 1.717, 5.5], [-0.554, 7.195, 18.886], [-1.896, 9.517, 18.872], [-3.248, 11.852, 18.866], [-4.594, 14.19, 18.872], [-5.932, 16.512, 18.89], [1.644, 8.522, 18.916], [0.312, 10.823, 18.916], [-5.481, 10.559, 18.91], [-6.813, 12.872, 18.914], [-8.14, 15.177, 18.915], [-1.009, 5.397, 20.862], [-2.347, 7.718, 20.848], [-3.692, 10.043, 20.84], [-5.035, 12.37, 20.84], [-6.376, 14.696, 20.848], [1.195, 6.724, 20.861], [-0.144, 9.034, 20.869], [-1.476, 11.338, 20.864], [-2.805, 13.641, 20.864], [-4.134, 15.946, 20.87], [-0.577, 7.217, 22.829], [-1.914, 9.533, 22.829], [-3.251, 11.848, 22.829], [-4.588, 14.164, 22.829], [-5.925, 16.48, 22.829], [1.651, 8.504, 22.829], [0.314, 10.819, 22.829], [-5.479, 10.562, 22.829], [-6.816, 12.877, 22.829], [-8.153, 15.193, 22.829], [-1.023, 5.416, 24.746], [-2.36, 7.732, 24.746], [-3.697, 10.047, 24.746], [-5.034, 12.363, 24.746], [-6.37, 14.678, 24.746], [1.205, 6.702, 24.746], [-0.132, 9.018, 24.746], [-1.468, 11.334, 24.746], [-2.805, 13.649, 24.746], [-4.142, 15.965, 24.746]]}, "structure_relaxed_by_DFT": {"cell_angstrom": [[4.456, 2.573, 0.0], [-8.913, 10.292, 0.0], [0.0, 0.0, 30.247]], "elements": ["Al", "Al", "Al", "Al", "Al", "Al", "Al", "Al", "Al", "Ti", "Ti", "Ti", "Ti", "Ti", "Ti", "Ti", "Ti", "Ti", "N", "N", "N", "N", "N", "N", "N", "N", "N", "Ti", "Ti", "Ti", "Ti", "Ti", "Ti", "Ti", "Ti", "Ti", "Al", "Al", "Al", "Al", "Al", "Al", "Al", "Al", "Al", "Ti", "Ti", "Ti", "Ti", "Ti", "Ti", "Ti", "Ti", "Ti", "N", "N", "N", "N", "N", "N", "N", "N", "N", "Ti", "Ti", "Ti", "Ti", "Ti", "Ti", "Ti", "Ti", "Ti", "Ir", "Ir", "Ir", "Ir", "Ir", "Ir", "Ir", "Ir", "Ir", "Ir", "Ir", "Ir", "Ir", "Ir", "Ir", "Ir", "Ir", "Ir", "Ir", "Ir", "Ir", "Ir", "Ir", "Ir", "Ir", "Ir", "Ir", "Ir", "Ir", "Ir", "Ir", "Ir", "Ir", "Ir", "Ir", "Ir", "Ir", "Ir", "Ir", "Ir"], "positions_angstrom": [[-5.901, 8.69, 16.974], [-4.499, 6.218, 16.952], [-2.884, 8.504, 16.775], [-3.035, 3.675, 16.884], [-1.304, 5.822, 16.888], [2.953, 3.54, 16.774], [0.163, 3.287, 16.954], [-4.429, 11.164, 16.736], [1.603, 0.84, 16.974], [-4.463, 9.422, 14.571], [-2.974, 6.832, 14.595], [-5.949, 6.874, 14.601], [-1.487, 4.259, 14.607], [-0.027, 6.875, 14.607], [0.007, 1.704, 14.601], [1.458, 4.301, 14.595], [-7.42, 9.439, 14.597], [2.957, 1.716, 14.571], [-5.94, 10.293, 13.427], [-4.452, 7.708, 13.435], [-2.976, 10.293, 13.431], [-2.974, 5.128, 13.443], [-1.499, 7.722, 13.44], [-1.49, 2.56, 13.439], [-0.017, 5.153, 13.443], [-0.002, -0.004, 13.431], [1.478, 2.583, 13.435], [-5.943, 8.573, 12.26], [-4.46, 5.997, 12.267], [-2.971, 8.574, 12.263], [-2.977, 3.428, 12.269], [-1.491, 6.0, 12.27], [2.968, 3.433, 12.263], [-0.007, 3.432, 12.267], [-4.454, 11.151, 12.258], [1.482, 0.859, 12.26], [-4.456, 9.434, 10.035], [-2.971, 6.861, 10.035], [-5.942, 6.861, 10.035], [-1.485, 4.288, 10.035], [0.0, 6.861, 10.035], [0.0, 1.715, 10.035], [1.486, 4.288, 10.035], [-7.427, 9.434, 10.035], [2.971, 1.715, 10.035], [-5.944, 8.578, 7.791], [-4.458, 6.005, 7.791], [-2.973, 8.578, 7.791], [1.484, 6.005, 7.791], [-1.487, 6.005, 7.791], [2.969, 3.432, 7.791], [-0.002, 3.432, 7.791], [-4.458, 11.151, 7.791], [1.484, 0.859, 7.791], [-5.944, 10.294, 6.629], [-4.459, 7.721, 6.629], [-2.973, 10.294, 6.629], [-2.973, 5.148, 6.629], [-1.488, 7.721, 6.629], [-1.488, 2.575, 6.629], [-0.002, 5.148, 6.629], [4.454, 2.575, 6.629], [1.483, 2.575, 6.629], [-4.458, 9.436, 5.5], [-2.973, 6.863, 5.5], [-1.487, 9.436, 5.5], [-1.487, 4.29, 5.5], [-0.002, 6.863, 5.5], [-0.002, 1.717, 5.5], [1.484, 4.29, 5.5], [-7.429, 9.436, 5.5], [2.969, 1.717, 5.5], [-0.54, 7.207, 18.855], [-1.88, 9.526, 18.831], [-3.23, 11.86, 18.824], [-4.577, 14.196, 18.831], [-5.916, 16.517, 18.854], [1.66, 8.528, 18.875], [0.323, 10.831, 18.892], [-5.47, 10.568, 18.892], [-6.802, 12.88, 18.892], [-8.127, 15.19, 18.874], [-0.998, 5.419, 20.828], [-2.335, 7.736, 20.819], [-3.675, 10.056, 20.814], [-5.015, 12.378, 20.814], [-6.355, 14.699, 20.819], [1.22, 6.723, 20.828], [-0.12, 9.033, 20.834], [-1.458, 11.343, 20.832], [-2.793, 13.654, 20.832], [-4.124, 15.968, 20.833], [-0.56, 7.228, 22.804], [-1.897, 9.543, 22.804], [-3.234, 11.859, 22.804], [-4.571, 14.174, 22.804], [-5.908, 16.49, 22.804], [1.668, 8.514, 22.804], [0.331, 10.83, 22.804], [-5.462, 10.572, 22.804], [-6.799, 12.888, 22.804], [-8.136, 15.204, 22.804], [-1.006, 5.427, 24.721], [-2.342, 7.742, 24.721], [-3.679, 10.058, 24.721], [-5.016, 12.373, 24.721], [-6.353, 14.689, 24.721], [1.223, 6.713, 24.721], [-0.114, 9.029, 24.721], [-1.451, 11.344, 24.721], [-2.788, 13.66, 24.721], [-4.125, 15.976, 24.721]]}, "notes_on_the_results": {"warnings": ["The ceramic itself would cleave for less than the work of adhesion, at 5.10 J/m².", "By PET-MAD's energies of known phases, these two would react, by 0.50 eV an atom. This is their contact before any new phase has grown."]}, "run_times": ["search of a film's placings with PET-MAD (112 atoms): 86 s on 16 vCPUs (AMD EPYC).", "r²SCAN+rVV10 relaxation of a slab, 5 runs (40 to 112 atoms): 40 to 252 s each on 16 vCPUs (AMD EPYC, Intel Xeon)."]}